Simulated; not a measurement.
{"property": "adsorption energy", "adsorbate": "C2H2", "adsorbate_name": "acetylene", "adsorbate_formula": "C2H2", "surface": "bare cubic TaN(100), distorted", "series": ["Adsorption of the C2 hydrocarbons on bare cubic TaN(100), distorted, changing the order of the C–C bond"], "definition": "The energy of the slab with one adsorbate, less those of the relaxed clean slab and the free adsorbate, so that a negative one means binding. It has no zero-point, thermal or spin–orbit term.", "method": "Plane-wave PAW DFT, with a dipole correction and Gaussian smearing of 0.2 eV, extrapolated to none. r²SCAN+rVV10 relaxed the slabs at a cutoff of 570 eV with a Γ-centred 3×3 mesh. rev-vdW-DF2, vdW-DF2 and RPBE each relaxed the lowest structure and its references again, with no search of its own (so a looser form may be lower in it) and with the slab scaled to its own lattice, at 510 eV (570 for vdW-DF2). The free adsorbate is in a box, at Γ with 0.01 eV of smearing. The DFT code's cutoffs are the middle of a smooth edge, and its single points have its search for lower electronic states. The slab's runs have no spin.", "slab": "The slab was cut from the bulk crystal, with 3 atomic layers. The lowest is held at the bulk's places. The best arrangements from annealing with the learned potential PET-MAD-S were at most 0.01 eV lower in DFT. Its cell has 48 Ta and 48 N, and one adsorbate on one side, which is 0.65 per nm².", "search": "The learned potential PET-MAD with D3 and another learned potential proposed poses from 208 starts and 48 further moves. DFT took a few steps in 10 trials, and went on to relax 3. The search was for the whole molecule, and didn't look for its reactions, whose products may lie much lower. Starts were put in contact, so a barrier may lie between the gas and a structure here.", "known_errors": "Against 5 measured energies of small molecules on RuO₂, IrO₂ and TiN, r²SCAN+rVV10 failed our check. It missed them by 0.47 eV on average (41% of their mean), mostly binding too strongly. The other methods' errors in the energies were 31% in rev-vdW-DF2, 17% in vdW-DF2 and 36% in RPBE. Against the RPA on its own structures, on Cu, Ru, Mo and TiN, r²SCAN+rVV10 bound molecules more strongly by 0.42 eV on average (44%, in 38 cases), and atoms and radicals by 0.45 eV (12%, in 17). rev-vdW-DF2 did so by 21% and 13%. In 70 random cases, two searches that were at least as thorough as this one differed by over 0.05 eV in five (by up to 1.2 eV, or about 50%), and in a sixth only one of them found a minimum with the molecule whole. So a lower structure is missed in a few per cent or more. In 25 cases, 1.3 to 2 times the area moved the energy by 0.02 eV on average (1%), and 0.19 at most. On ten metallic faces two more held layers moved CO's and O's energies by 0.06 eV on average (2%), and by 0.13 at most. ", "notes": ["Real cubic TaN has vacancies. This perfect, thin slab distorts, which lifts one top N in four and lowers the energy by about 0.17 eV for each top Ta. That pattern is this cell's, not a measured one, and an adsorbate can change it.", "The energies here count from a higher, metastable form."], "adsorption_energy_eV": {"r²SCAN+rVV10": -2.65, "rev-vdW-DF2": -2.11, "vdW-DF2": -1.82, "RPBE": -1.73}, "agreement": "The 4 functionals agree on the sign. They span 0.92 eV, or 35% of r²SCAN+rVV10's value.", "in_r²SCAN+rVV10": {"geometry": {"about": "A bond here is a distance within 0.4 Å of the sum of two covalent radii, or 0.3 Å with H.", "binding": "1 of its C is bonded to 2 Ta of the surface; 1 of its C is bonded to 1 N and 1 Ta of the surface. Within the slab 3 Ta–N bonds opened.", "bonds_to_the_surface": {"adsorbate C (which had bonds to 1 C and 1 H) to surface Ta (which had 5 N among its neighbours)": {"ang": [2.15, 2.19, 2.51], "bond_index_ICOBI": [0.79, 0.62, 0.29]}, "adsorbate C (which had bonds to 1 C and 1 H) to surface N (which had bonds to 5 Ta)": {"ang": [1.39], "bond_index_ICOBI": [1.12]}}, "height_of_its_lowest_C_over_the_outermost_N_ang": 1.27, "its_most_changed_bonds_free_and_adsorbed_ang": {"C–C": [[1.198, 1.434]], "C–H": [[1.062, 1.098], [1.063, 1.099]]}, "largest_move_in_the_slab_but_for_H_ang": {"N": 1.83}, "shortest_distance_to_its_periodic_images_ang": 10.33}, "parts_of_the_energy_eV": {"straining_the_slab": 2.35, "straining_the_adsorbate": 3.78, "joining_the_two_in_those_shapes": -8.78}, "rVV10's_term_within_the_whole_eV": -0.23, "bader_charges_e": {"warning": "Some basins in these runs were ill defined or lay off the nuclei, so these charges are less sure than usual.", "net_on_the_adsorbate's_atoms": -0.56, "at_its_closest_bonds_before_and_after": {"surface N (which had bonds to 5 Ta)": [-1.77, -1.37], "adsorbate C (which had bonds to 1 C and 1 H)": [-0.16, -0.73], "surface Ta (which had 5 N among its neighbours)": [1.81, 1.83]}}, "dipole_of_the_free_adsorbate_debye": 0.0, "work_function_clean_and_covered_eV": [3.35, 3.45], "d_band_centre_of_the_clean_site_from_the_fermi_level_eV": {"Ta": 0.54}, "vibrations": {"about": "Harmonic and unscaled. The slab is fixed but for atoms bonded to the adsorbate (unless 6.5 or more times as heavy as their partner), so some modes are partly the slab's. The zero-point change is with all of it fixed. The adsorbed list has only modes with over 12% of their kinetic energy on the adsorbate. Modes against the surface are rough, and those under 100 cm⁻¹ aren't listed.", "free_per_cm": [3516, 3416, 2059, 767, 765, 632, 631], "adsorbed_per_cm": [3005, 2977, 1363, 1247, 1183, 980, 877, 669, 627, 597, 519, 421, 405, 290, 281], "change_of_zero_point_energy_on_adsorption_eV": 0.12}, "other_relaxed_structures": [{"binding": "2 of its C are each bonded to 1 Ta of the surface.", "closest_bonds": ["adsorbate C (which had bonds to 1 C and 1 H) to surface Ta (which had 5 N among its neighbours), 2.17 Å", "adsorbate C (which had bonds to 1 C and 1 H) to surface Ta (which had 5 N among its neighbours), 2.17 Å"], "energy_from_the_same_zero_eV": -2.35}], "structure": {"about": "In Å, from the slab's nearest atom, with z along the outward normal.", "cell_ang": [[12.409, 0.0, 0.0], [0.0, 12.409, 0.0], [0.0, 0.0, 26.0]], "adsorbate": ["C -0.55 -1.22 0.39", "C 0.07 -2.48 0.11", "H -1.24 -1.16 1.24", "H -0.19 -3.30 0.79"], "nearest_atoms_of_the_slab": ["N 0.00 0.00 0.00", "Ta 1.50 -2.85 -1.45", "Ta -1.52 -2.73 -1.37", "Ta -1.49 0.26 -1.32", "N -0.08 -4.57 -1.43", "Ta 1.44 0.34 -1.42", "N -3.19 -1.23 -1.37", "N 3.05 -1.23 -1.28", "Ta -0.08 -1.23 -3.39", "N -3.15 -4.27 -1.29", "N 3.10 -4.31 -1.27", "N -0.09 2.08 -1.44", "Ta -1.75 -6.01 -1.51"]}}, "as_the_other_functionals_relaxed_it": {"rev-vdW-DF2": {"lattice_longer_by_percent": 0.4, "bond_from_its_C_to_Ta_ang": 2.17}, "vdW-DF2": {"lattice_longer_by_percent": 2.9, "bond_from_its_C_to_Ta_ang": 2.18}, "RPBE": {"lattice_longer_by_percent": 1.2, "bond_from_its_C_to_Ta_ang": 2.17}}, "orbital_levels_from_the_vacuum_eV": {"about": "An empty level within 1.2 eV of the vacuum is left out.", "r²SCAN+rVV10": {"free_adsorbate": {"highest_filled": -7.4}}}, "runs_below": "They are those on the slab with its adsorbate, and any that ran out of memory. The references' had like inputs, and are left out with their warnings. The first steps were stopped after six on purpose, which the DFT code can call a failure.", "run_times": ["run in the DFT code that needed more memory, 17 runs: 126 to 700 s each on 8 vCPUs (AMD EPYC, Intel Xeon).", "relaxations with a learned potential, and not DFT (100 atoms): 29 s on one shared H100.", "search for poses with the learned potential PET-MAD-S 1.6.0 and D3 (100 atoms): 930 s on 16 vCPUs (AMD EPYC).", "r²SCAN+rVV10 first steps from several poses in the DFT code, 3 runs (100 atoms): 1,289 to 5,453 s each on 16 vCPUs (AMD EPYC, Intel Xeon).", "r²SCAN+rVV10 relaxation, 3 runs (100 atoms): 513 to 674 s each on 16 vCPUs (AMD EPYC).", "r²SCAN+rVV10 forces at displaced structures, for vibrations, in the DFT code (100 atoms): 4,450 s on 16 vCPUs (AMD EPYC).", "r²SCAN+rVV10 single point, 2 runs (100 atoms): 580 to 1,407 s each on 16 vCPUs (AMD EPYC, Intel Xeon).", "rev-vdW-DF2 relaxation (100 atoms): 407 s on 16 vCPUs (AMD EPYC).", "rev-vdW-DF2 single point (100 atoms): 139 s on 16 vCPUs (AMD EPYC).", "vdW-DF2 relaxation (100 atoms): 1,423 s on 16 vCPUs (Intel Xeon).", "vdW-DF2 single point (100 atoms): 307 s on 16 vCPUs (Intel Xeon).", "RPBE relaxation (100 atoms): 358 s on 16 vCPUs (AMD EPYC).", "RPBE single point (100 atoms): 123 s on 16 vCPUs (AMD EPYC)."]}